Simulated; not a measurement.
{"formula": "NaSnP", "space_group": "P6_3mc", "property": "Seebeck coefficient against doping and temperature", "of": {"carriers": "electrons"}, "method": {"name": "Boltzmann equation at a constant relaxation time, on HSE06's bands with spin–orbit coupling, as our own script fitted them to its levels and r²SCAN's", "program": "The DFT code and BoltzTraP2 26.3.1", "known_error": "In our tests on 16 doped crystals with gaps under 1 eV in r²SCAN, it missed 66 measured coefficients by 20 μV/K in the median, and nine in ten by under 70. Our checks add no k-points between the lines that a note describes, so a value can occasionally be off by several times what they show, above all where many bands cross near an edge, as in a supercell."}, "notes": ["Each mass is that of one parabolic band with as many electrons and the same conductivity or Seebeck coefficient. Those are of the electrons alone, and count the undoped crystal's own among them.", "The values without an axis are for grains of all orientations side by side.", "While one sign of carrier conducts, the coefficient depends on how the relaxation time changes with energy, and not on its length. The second set of values has scattering in proportion to the density of states, which in doped crystals missed measurements by more, nearly always falling short, and sometimes had the wrong sign.", "The highest power factor is sought among the dopings of 10¹⁷ to 10²¹ per cm³ that give the coefficient the carriers' own sign, and leave the Fermi level within 0.5 eV of the gap.", "Doping only moves the Fermi level in the static crystal's bands, which is crude at 10²¹ per cm³. Phonon drag and polarons are left out, and whether the crystal can be so doped or so heated isn't calculated."], "caution": "Some of these results are doubtful; see the notes after them.", "structure": {"cell": {"a": 3.887, "c": 11.529}, "sites": [["Na", "2b", "1/3", "2/3", 0], ["Sn", "2a", 0, 0, 0.2215], ["P", "2b", "1/3", "2/3", 0.3353]], "relaxed_in": "r²SCAN+rVV10", "starting_structure": "a calculated one from the Materials Project"}, "values": {"net_doping_per_cm3": [1e+18, 1e+19, 1e+20, 1e+21], "seebeck_coefficient_microvolt_per_K": {"300 K": [-476, -284, -123, -31], "600 K": [-582, -385, -199, -61], "900 K": [-581, -440, -248, -88]}, "seebeck_coefficient_with_scattering_by_density_of_states_microvolt_per_K": {"300 K": [-399, -210, -76, -19], "600 K": [-510, -314, -141, -36], "900 K": [-537, -375, -190, -50]}, "seebeck_coefficient_by_axis_microvolt_per_K": {"a": {"300 K": [-475, -283, -122, -30], "600 K": [-580, -383, -197, -60], "900 K": [-621, -438, -246, -88]}, "c": {"300 K": [-481, -289, -128, -33], "600 K": [-589, -393, -207, -63], "900 K": [-462, -446, -256, -89]}}, "conductivity_over_relaxation_time_1e18_per_ohm_m_s": {"300 K": [0.095, 0.95, 9.1, 73], "600 K": [0.089, 0.89, 8.7, 72], "900 K": [0.091, 0.83, 8.2, 69]}, "conductivity_over_relaxation_time_by_axis_1e18_per_ohm_m_s": {"a": {"300 K": [0.11, 1.1, 11, 82], "600 K": [0.1, 1.0, 10, 81], "900 K": [0.1, 0.96, 9.4, 78]}, "c": {"300 K": [0.061, 0.61, 6.0, 55], "600 K": [0.06, 0.6, 5.9, 54], "900 K": [0.069, 0.58, 5.8, 52]}}, "undoped_seebeck_coefficient_microvolt_per_K": {"600 K": -193, "900 K": -138}, "undoped_seebeck_coefficient_with_scattering_by_density_of_states_microvolt_per_K": {"600 K": -498, "900 K": -270}, "undoped_seebeck_coefficient_by_axis_microvolt_per_K": {"a": {"600 K": -853, "900 K": -588}, "c": {"600 K": 497, "900 K": 338}}, "undoped_conductivity_over_relaxation_time_1e18_per_ohm_m_s": {"600 K": 0.0007, "900 K": 0.034}, "undoped_conductivity_over_relaxation_time_by_axis_1e18_per_ohm_m_s": {"a": {"600 K": 0.00054, "900 K": 0.026}, "c": {"600 K": 0.001, "900 K": 0.049}}, "undoped_carriers_of_each_sign_per_cm3": {"600 K": 4700000000000000.0, "900 K": 2.4e+17}, "fermi_level_above_the_conduction_band_bottom_eV": {"300 K": [-0.07, -0.01, 0.08, 0.33], "600 K": [-0.21, -0.09, 0.05, 0.32], "900 K": [-0.37, -0.19, 0.0, 0.31]}, "conductivity_mass_in_electron_masses": {"300 K": [0.3, 0.3, 0.31, 0.38], "600 K": [0.32, 0.32, 0.33, 0.39], "900 K": [0.34, 0.34, 0.35, 0.41]}, "seebeck_mass_in_electron_masses": {"300 K": [0.88, 0.9, 1.0, 1.0], "600 K": [0.99, 1.0, 1.0, 1.0], "900 K": [1.0, 1.0, 1.0, 1.0]}, "highest_power_factor_over_relaxation_time_1e10_W_per_m_K2_s": {"300 K": 14, "600 K": 38, "900 K": 64}, "doping_at_that_power_factor_per_cm3": {"300 K": 1e+20, "600 K": 2e+20, "900 K": 4e+20}, "seebeck_coefficient_at_that_power_factor_microvolt_per_K": {"300 K": -118, "600 K": -138, "900 K": -148}, "gap_of_these_bands_eV": 1.04}, "ground_state": {"method": "r²SCAN+rVV10", "program": "dft", "energy_above_hull_meV_per_atom": 0, "magnetic_order": "none"}, "notes_on_the_results": {"notes": ["The bands are r²SCAN's, corrected by a fit to HSE06's own levels at 53 k-points. Near the edges the fit misses a point that is left out of it by about 1 meV, on average.", "The bands have a gap of 1.04 eV, against a gap of 0.84 eV in r²SCAN with spin–orbit coupling.", "Within 0.3 eV of their bottom, the conduction bands have minima at a point near k = (0.4, 0, 0) (6 valleys, in one spin–orbit branch) and at a point near k = (0.39, 0, 0) (6 valleys, in one spin–orbit branch, 0.04 eV higher). Here k is in the reciprocal axes of the conventional cell. Valleys with a barrier of under 15 meV between them count as one. Where the coupling parts the spins, a valley that is named for a point may lie beside it. Where two bands cross, the interpolation can make the crossing look like a valley.", "The sums count the calculated bands' states within 1.2 eV of the band edges, with BoltzTraP2's limit on the Fermi function's argument (fd._FD_XMAX) set to 60. For the second set, our script finds the mean squared velocity at each energy in bins of 0.005 meV, on up to eight randomly shifted k-meshes.", "BoltzTraP2 interpolated the bands from 564 k-points that symmetry leaves distinct, and misses further points near the edges by about 1 meV. The crystal's lattice planes lie up to 11.5 Å apart, so each k-point near a band edge was put on a line of 16 across the zone, at right angles to those planes. As a check, the sums were repeated with lines of half as many, and with a Fourier series that is smoother from one line to the next, each time with other random shifts. That changes the given tables of Seebeck coefficients and conductivities by 2% or less, with a coefficient's size taken as at least 86 μV/K and at most 500.", "The undoped crystal's own electrons and holes change the coefficient by 10 μV/K or more up to 10¹⁸ per cm³ at 900 K, and the second set's often at heavier doping and lower temperature too. Those values hang on the gap, and on giving electrons and holes the same relaxation time.", "The undoped values hang on the gap, and the coefficient above all on the assumption that electrons and holes have the same relaxation time. At 600 K they hold only for a perfect crystal, since a real one's defects can outnumber so few carriers. At 300 K so few carriers cross the gap that they aren't given.", "The remaining notes are on the crystal's structure and ground state.", "At its size, the gap in r²SCAN+rVV10 is typically 20 to 40% too narrow, by our tests, and can be under half the real one."]}, "run_times": {"this_property": ["r²SCAN single point, 2 runs (6 atoms): 7 s (72 k-points) and 8 s (400 k-points) on 4 vCPUs (AMD EPYC).", "r²SCAN single point with band energies, 3 runs (6 atoms, 192 k-points): from 7 s (bands at 14 k-points) to 18 s (bands at 92 k-points) on 4 vCPUs (AMD EPYC), summing to 34 s.", "r²SCAN+SOC single point with band energies, 3 runs (6 atoms, 192 k-points): from 14 s (bands at 42 k-points) to 27 s (bands at 104 k-points) on 16 vCPUs (Intel Xeon), summing to 57 s.", "r²SCAN+SOC single point with band energies, 2 runs (6 atoms, 192 k-points): 20 s (bands at 16 k-points) and 30 s (bands at 12 k-points) on 4 vCPUs (Intel Xeon).", "Gaussian-process model of a hybrid's correction to the bands, 3 runs: 1 to 2 s each on 4 vCPUs (AMD EPYC), summing to 4 s.", "HSE06+SOC single point with band energies, 2 runs (6 atoms, 54 k-points, light settings): 70 s (bands at 23 k-points) and 1.9 min (bands at 18 k-points) on 16 vCPUs.", "r²SCAN+SOC single point with band energies, 2 runs (6 atoms, 192 k-points): 22 s (bands at 176 k-points) and 23 s (bands at 177 k-points) on 16 vCPUs (Intel Xeon).", "BoltzTraP2, band interpolation and Boltzmann transport, 3 runs (6 atoms, 16 bands): from 32 s to 36 s (both of those: 564 irreducible k-points) on 4 vCPUs (AMD EPYC), summing to 1.7 min.", "BoltzTraP2, band interpolation and search for valleys (6 atoms, 16 bands, 217 irreducible k-points): 4 s on 4 vCPUs (AMD EPYC).", "Together these used 90 vCPU-minutes."]}}